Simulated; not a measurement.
{"property": "charge levels of a point defect", "host": "bulk 2H-WSe₂", "formula": "WSe2", "space_group": "P6_3/mmc", "defect": "an interstitial H", "symbol": "H_i", "method": "The defects' values and the gaps are calculated by DFT, and not measured. The main ones are the hybrid HSE06's, with r²SCAN's beside them where those were obtained. The program is the DFT code, a plane-wave PAW code, at 420 eV, with one mean-value k-point in each supercell. In every functional the cell is held at the measured lattice, and the host's sites and the distances between them are r²SCAN's. At each charge r²SCAN relaxed many starts in the small cell (sites, bonds made or broken, spins and random moves), and the best of those in the main cell. HSE06 then relaxed the best few at the charges that might be stable, with further starts where a carrier might settle on one atom. Charged cells have Kumagai and Oba's correction (Phys. Rev. B 89, 195205), by our own code, with the static permittivity. Band edges are the perfect crystal's in the same functional, a hybrid's from a coarse mesh plus r²SCAN's change to a fine one, and they aren't shifted to the measured gap. As a check of the size, r²SCAN's lowest structures were relaxed again in the large cell. There is no spin–orbit coupling, dispersion term or vibrational energy. Each run's spin is collinear and fixed. Open shells with no net spin were tried only on dangling bonds in a covalent crystal, or where some moments had turned over by themselves. Holes on separate anions were mostly tried only with parallel spins, so their net spin is undecided.", "known_error": "Against 60 measured levels of pairs, most of them in Si and none a deep one in an oxide, this method's HSE06 missed by 0.09 eV on average and by at most 0.42, so close levels or spins may be in the wrong order, and 14 of the 60 came out metastable or at or beyond a band's edge. Against 18 measured binding energies HSE06 missed by 0.21 eV on average and by at most 0.74, nearly always binding too strongly. Other functionals' values weren't checked against measurements. Levels in wide-gap oxides and nitrides are probably less sure, since they move with the share of exact exchange. The large cell moved about 95% of r²SCAN's levels and bindings by 0.09 eV or less, though it tends to move a layered host's further. Searching 61 defects again, with three times the random moves, found a lower state in HSE06 for 5 of them, by 0.2 to 0.5 eV, and at 7 of 183 stable charges.", "definitions": "Each charge has the lowest sites, shape and spin that were found for it, so a level may join states on unlike sites. Levels are thermodynamic. Stable charges, structures and unlabelled values are HSE06's. A level at or just beyond an edge is of a localised state, and may lie inside the real gap, above all where HSE06's is too narrow. Another functional's values are for the same charges, from its own valence band, and may lie outside its own gap. They're left out where no such state was obtained in it, or its lowest isn't counted. A state isn't counted if a carrier has over 30% of its weight spread on the far half of the atoms, so shallow, hydrogen-like levels are missing, and such a donor or acceptor shows as charged across the gap. Nor is one in which the host breaks down at an extreme charge, by joining its anions with more holes than the parts bring or by further atoms leaving their sites, though most that have a milder charge's shape do count, as do most pairs with v_O at +2. Such states weren't searched in full. A state's energy is its cell's less the perfect cell's, with its electrons exchanged at the valence band's top and no reservoir for its atoms. Its nearest atoms are in Å from its middle. An atom's moment is the spin in its share of the cell, which can be a neighbour's dangling bond's. A small v is a vacancy.", "notes_with_values_in_HSE06_unless_they_name_another_method": [], "band_gap_eV": {"HSE06": 1.45, "r2SCAN": 1.1}, "stable_charges_in_HSE06": [1, 0], "charge_transition_levels": [{"transition": "(+1/0)", "above_valence_band_eV": {"HSE06": 1.18, "r2SCAN": 0.99, "r2SCAN_in_the_large_cell": 1.02}, "below_conduction_band_in_HSE06_eV": 0.27}], "states": [{"method": "HSE06", "charge": 1, "stable_for_fermi_levels_eV": [0.0, 1.18], "net_spin_μB": 0, "structure": "One H lies between the sites, with 3 W at 1.91 Å.", "energy_eV": {"HSE06": -15.566}, "of_which_Kumagai_Oba_correction_eV": 0.143, "nearest_atoms": ["H 0.00 0.00 0.00", "W 1.66 -0.96 0.00", "W -1.66 -0.96 0.00", "W 0.00 1.91 0.00", "Se 1.67 0.96 -1.67", "Se 0.00 -1.92 -1.67", "Se 0.00 -1.92 1.67", "Se -1.67 0.96 -1.67", "Se 1.67 0.96 1.67", "Se -1.67 0.96 1.67"]}, {"method": "HSE06", "charge": 0, "stable_for_fermi_levels_eV": [1.18, 1.45], "net_spin_μB": 1, "structure": "One H lies between the sites, with 2 W at 1.85 Å. Its largest moments, in μB, are 0.65 on W.", "energy_eV": {"HSE06": -14.389}, "of_which_Kumagai_Oba_correction_eV": 0, "nearest_atoms": ["H 0.00 0.00 0.00", "W 0.05 1.85 0.00", "W -1.58 -0.96 0.00", "W 1.94 -1.12 0.00", "Se -1.60 0.93 1.69", "Se -1.60 0.93 -1.69", "Se 0.13 -1.94 -1.64", "Se 0.13 -1.94 1.64", "Se 1.75 0.85 -1.64", "Se 1.75 0.85 1.64"], "next_state_found": {"method": "HSE06", "higher_by_eV": {"HSE06": 0.59}, "net_spin_μB": 1, "structure": "One H lies between the sites, with 1 Se at 1.58 Å. Its largest moments, in μB, are 0.53 on W and 0.20 on H."}}, {"method": "HSE06", "charge": -1, "stable_for_fermi_levels_eV": null, "net_spin_μB": 0, "structure": "One H lies between the sites, with 2 W at 1.83 to 1.84 Å.", "energy_eV": {"HSE06": -12.82}, "of_which_Kumagai_Oba_correction_eV": 0.096}], "search": {"charges_tried": [-3, -2, -1, 0, 1, 2, 3], "r2SCAN_relaxations_in_the_small_cell": 287, "r2SCAN_relaxations_in_the_main_cell": 20, "HSE06_relaxations": 7}, "host_crystal": {"lattice": "measured (Schutte et al., Journal of Solid State Chemistry, 1987, doi:10.1016/0022-4596(87)90057-0), with the atoms relaxed in r²SCAN", "primitive_cell_Å": ["3.2820 0.0000 0.0000", "-1.6410 2.8423 0.0000", "0.0000 0.0000 12.9600"], "atoms_Å": ["W 0.0000 1.8949 3.2400", "W 1.6410 0.9474 9.7200", "Se 0.0000 1.8949 8.0526", "Se 1.6410 0.9474 4.9074", "Se 1.6410 0.9474 1.5726", "Se 0.0000 1.8949 11.3874"], "static_permittivity_in_r2SCAN_xx_yy_zz": [14.7, 14.7, 6.8], "supercells": {"small": {"atoms": 72, "nearest_image_Å": 11.4}, "main": {"atoms": 120, "nearest_image_Å": 13.1, "matrix": [[0, -4, 0], [1, 0, 1], [-5, -3, 0]], "k_point": [0.23, 0.27, 0.25]}, "large": {"atoms": 240, "nearest_image_Å": 18.3}}}, "run_times": ["search of many r²SCAN relaxations, four at a time, in the small cell, 7 runs (73 atoms): 514 to 3,464 s each on 16 vCPUs (AMD EPYC).", "r²SCAN relaxation, in the main cell, 21 runs: 88 to 800 s each on 8 vCPUs (AMD EPYC).", "HSE06 band edges, in the primitive cell (6 atoms): 15 s on 32 vCPUs (AMD EPYC).", "r²SCAN band edges, in the primitive cell, 2 runs (6 atoms): 6 to 10 s each on 32 vCPUs (AMD EPYC).", "HSE06 relaxation, in the main cell, 8 runs: 8 to 23 s each on one H100.", "r²SCAN relaxation, in the large cell, 4 runs: 6 to 16 s each on one H100."]}